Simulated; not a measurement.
{"formula": "Pb(AsF6)2", "space_group": "P-4m2", "property": "band gap", "method": {"name": "HSE06, without phonons or spin–orbit coupling, but for the values that name the coupling", "program": "dft", "known_error": "In our tests on ten halides of Tl or Pb, HSE06 without spin–orbit coupling missed the measured gap by 0.3 eV on average, either way."}, "notes": ["The change that spin–orbit coupling makes to the gap is from HSE06 made self-consistent with it.", "In our tests on five halides of Tl or Pb, HSE06's gap with the coupling was 0.4 to 1.0 eV narrower than the measured one."], "values": {"band_gap_eV": 7.32, "gap_type": "indirect", "valence_top_at": "A", "conduction_bottom_at": "Γ", "least_direct_gap_eV": 7.84, "least_direct_gap_at": "M", "band_gap_with_spin_orbit_eV": 6.74, "gap_type_with_spin_orbit": "indirect, but nearly direct", "least_direct_gap_with_spin_orbit_eV": 6.76}, "structure": {"cell": {"a": 5.463, "c": 7.559}, "sites": [["Pb", "1a", 0, 0, 0], ["As", "2g", 0, 0.5, 0.265], ["F", "2g", 0, 0.5, 0.0258], ["F", "2g", 0, 0.5, 0.488], ["F", "8l", 0.2219, 0.2717, 0.2494]], "relaxed_in": "r²SCAN+rVV10", "starting_structure": "a calculated one, made by putting other elements into a structure from the Materials Project or the Crystallography Open Database and relaxing it with the learned potential PET-OMat"}, "ground_state": {"method": "r²SCAN+rVV10", "program": "dft", "energy_above_hull_meV_per_atom": 6, "band_gap_eV": 6.14, "band_gap_with_spin_orbit_eV": 5.75, "magnetic_order": "none"}, "run_times": {"this_property": ["HSE06 single point (15 atoms, 32 k-points): 12 s on 16 vCPUs (AMD EPYC).", "HSE06 single point with band energies (15 atoms, 3×3×3 k-mesh, bands at 3 k-points): 15 s on 16 vCPUs (AMD EPYC).", "HSE06+SOC single point with band energies (15 atoms, 3×3×3 k-mesh, bands at 3 k-points): 77 s on 16 vCPUs (AMD EPYC).", "Together these used 28 vCPU-minutes."]}}